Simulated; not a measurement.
{"material": "amorphous Ga₂₁Te₇₉", "family": "selector and phase-change alloys", "design": {"base": "Te", "second": "Ga", "second_percent": 21, "third": null, "third_percent": 0, "fourth": null, "fourth_percent": 0}, "nominal_atomic_percent": {"Ga": 21.0, "Te": 79.0}, "method": "One cell of this glass, which learned potentials quenched from the melt and DFT then relaxed. One cell's values scatter about the glass's. The melts were cooled under a load, which was chosen to bring six trial glasses near their measured densities. So fast a quench leaves more disorder than a real glass has, and the composition may really crystallise or unmix. VASP then calculated the cells in r²SCAN+rVV10 at one k-point, without spin. A cell counts as relaxed if no force is over 0.15 eV/Å. A learned potential proposes how the ions follow a strain or a field, and directions in which it slides are pinned. That can leave one cell's modulus a fifth too high. The moduli are Voigt's averages, an upper bound. Neighbours are counted within 0.4 Å of the sum of their covalent radii but not across four-membered rings, and their means are over the atoms. The mean bond length averages each kind of bond's median. The formation energy is from the elements' crystals and molecules, whose runs had their own cutoff and k-meshes, with no correction. The electrons' responses are plain r²SCAN's. The spectrum is of independent electrons on a finer mesh, with the empty bands raised by HSE06's shift. Tauc's line is fitted where α is 100,000 to 400,000 per cm. The index is at 1550 nm, from that spectrum alone. The index leaves out the defects' absorption, below the Tauc gap or under 0.25 eV in r²SCAN. A nearly gapless cell's index can be a fifth from the others'.", "check_against_measurements": {"summary": "Against measurements on chalcogenide films and glasses, this method's mean error, and its root-mean-square error in a change, were: density 3% low and 4% (32 cases, and 1 with no value); Young's modulus 14% low and 20% (32 cases); index 7% high and 11% (18 cases); dielectric constant κ 4% high and 24% (8 cases, and 2 with no value); Tauc gap 22% low and 29% (27 cases). Over amorphous materials of all sorts, they were 1% high and 2% for 50 bond lengths, and 1% high and 13% for 53 coordination numbers. Between like materials the Tauc gap did no better than predicting no change. There were too few cases to judge dielectric constant κ. No formation energy or thermal conductivity was compared.", "properties": {"density": {"bar": "met", "least_change_taken_as_resolved": "10%"}, "Young's modulus": {"bar": "missed, with an error in a change of 20%, against a bar of 13% and 44% for predicting no change", "least_change_taken_as_resolved": "22%"}, "refractive index": {"bar": "missed, with an error in a change of 11%, against a bar of 3.5% and 22% for predicting no change", "least_change_taken_as_resolved": "13%"}, "mean bond length": {"bar": "missed, with an error in a change of 2.7% among films, against a bar of 2% and 22% for predicting no change", "least_change_taken_as_resolved": "4%"}, "mean coordination number": {"bar": "missed, with an error in a change of 13% (15% among films), against a bar of 10% and 69% for predicting no change", "least_change_taken_as_resolved": "17%"}}, "failed": {"Tauc gap, between like materials": "an error in a change of 29%, against a bar of 9% and 24% for predicting no change"}}, "atoms_in_the_cell": {"Ga": 20, "Te": 77}, "density_g_per_cm3": 5.452, "youngs_modulus_gpa": 20.506, "mean_coordination": 2.722, "mean_bond_length_angstrom": 2.733, "formation_energy_ev_per_atom": -0.091, "bulk_modulus_gpa": 16.373, "shear_modulus_gpa": 7.941, "failures": [], "structure_from_the_learned_potential": {"cubic_cell_side_angstrom": 14.969, "positions_angstrom": {"Ga": [[6.028, 3.281, 14.662], [13.536, 0.943, 8.955], [3.266, 13.291, 8.007], [6.426, 0.331, 8.683], [8.836, 8.139, 11.062], [11.732, 13.525, 0.931], [14.569, 12.377, 8.764], [1.773, 9.565, 8.399], [5.677, 8.375, 12.339], [3.273, 5.389, 8.423], [8.901, 5.284, 13.686], [12.497, 12.617, 5.66], [13.792, 10.344, 0.366], [4.452, 14.945, 0.722], [1.307, 9.681, 12.484], [4.092, 14.065, 4.272], [13.882, 4.535, 2.634], [13.063, 6.096, 6.167], [10.547, 10.735, 2.979], [1.394, 4.562, 5.008]], "Te": [[2.754, 12.103, 3.164], [9.818, 5.873, 10.146], [4.869, 0.069, 11.882], [12.454, 13.623, 9.73], [3.423, 6.994, 12.835], [4.035, 4.607, 4.495], [12.681, 8.306, 12.5], [10.814, 12.672, 7.652], [6.877, 6.455, 2.54], [6.175, 1.049, 6.13], [0.203, 14.623, 0.435], [11.451, 7.089, 1.824], [14.796, 6.549, 4.212], [14.002, 12.497, 1.97], [8.77, 0.492, 9.701], [14.034, 11.045, 12.786], [10.525, 10.038, 10.665], [0.461, 8.499, 1.145], [9.822, 13.261, 2.733], [6.651, 11.258, 0.443], [0.775, 2.762, 3.161], [11.533, 3.825, 3.502], [10.845, 12.646, 13.622], [11.765, 14.74, 4.319], [5.244, 10.898, 12.998], [7.715, 3.183, 12.622], [0.339, 7.309, 12.035], [3.877, 1.882, 13.913], [12.181, 2.951, 9.915], [9.301, 4.635, 1.184], [12.484, 1.076, 0.899], [14.843, 3.134, 13.636], [4.241, 1.271, 2.896], [9.565, 0.096, 13.323], [1.037, 4.05, 7.632], [10.959, 7.644, 6.078], [2.684, 9.498, 14.748], [8.979, 2.893, 8.392], [8.694, 9.252, 4.165], [13.515, 5.279, 0.13], [6.456, 8.17, 9.806], [13.882, 1.035, 6.314], [3.108, 0.383, 6.423], [6.887, 13.997, 0.396], [6.505, 13.425, 5.101], [3.104, 7.671, 7.271], [8.708, 6.094, 6.686], [14.433, 4.164, 11.093], [3.005, 10.333, 10.618], [0.831, 1.057, 10.21], [2.746, 11.22, 6.484], [8.052, 4.366, 4.59], [1.627, 13.319, 10.172], [12.762, 10.412, 4.309], [11.972, 1.569, 13.169], [11.29, 5.535, 12.541], [2.733, 4.496, 1.611], [6.11, 10.407, 3.906], [14.961, 13.312, 6.29], [8.214, 11.444, 9.887], [14.182, 9.837, 8.61], [3.837, 4.84, 10.998], [5.486, 12.97, 9.318], [5.856, 9.949, 6.766], [8.587, 10.381, 7.255], [14.489, 6.295, 8.335], [4.721, 7.345, 4.094], [11.161, 9.615, 0.599], [2.711, 12.99, 0.485], [7.47, 2.425, 1.701], [9.012, 1.815, 5.851], [8.004, 7.803, 13.604], [5.157, 5.743, 0.373], [4.569, 1.822, 9.724], [12.15, 3.653, 6.177], [5.261, 4.301, 7.188], [6.71, 5.308, 10.619]]}}, "structure_relaxed_by_dft": {"cubic_cell_side_angstrom": 15.062, "positions_angstrom": {"Ga": [[5.964, 3.403, 14.732], [13.635, 0.937, 8.952], [3.356, 13.509, 8.204], [6.562, 0.452, 8.816], [8.867, 8.084, 11.055], [11.715, 13.595, 0.847], [14.707, 12.462, 8.812], [1.92, 9.596, 8.549], [5.697, 8.343, 12.319], [3.371, 5.322, 8.488], [8.883, 5.238, 13.737], [12.581, 12.691, 5.685], [13.742, 10.509, 0.328], [4.443, 14.987, 0.71], [1.289, 9.655, 12.645], [4.14, 14.172, 4.301], [14.11, 4.772, 2.724], [13.177, 6.108, 6.288], [10.549, 10.837, 2.992], [1.502, 4.66, 5.107]], "Te": [[2.885, 12.144, 3.151], [9.97, 5.833, 10.184], [4.885, 0.13, 11.992], [12.571, 13.689, 9.749], [3.524, 6.862, 12.816], [4.123, 4.709, 4.484], [12.75, 8.409, 12.522], [10.899, 12.761, 7.696], [7.047, 6.463, 2.491], [6.258, 1.065, 6.207], [0.149, 14.73, 0.475], [11.673, 7.265, 1.954], [15.0, 6.681, 4.415], [14.005, 12.61, 1.976], [8.915, 0.73, 9.808], [14.121, 11.082, 12.83], [10.541, 9.986, 10.631], [0.265, 8.653, 1.303], [9.888, 13.4, 2.753], [6.735, 11.139, 0.547], [0.822, 2.896, 3.187], [11.736, 3.963, 3.464], [10.781, 12.649, 13.68], [11.869, 14.821, 4.316], [5.121, 10.775, 13.229], [7.672, 3.14, 12.715], [0.299, 7.288, 12.224], [3.852, 1.9, 14.033], [12.243, 2.934, 9.907], [9.319, 4.54, 1.129], [12.513, 1.046, 0.79], [14.768, 3.312, 13.865], [4.291, 1.265, 2.871], [9.507, 0.049, 13.476], [1.084, 4.071, 7.733], [11.051, 7.644, 6.024], [2.544, 9.396, 14.977], [9.161, 2.97, 8.249], [8.643, 9.4, 4.096], [13.868, 5.825, 0.252], [6.484, 8.064, 9.78], [14.087, 1.032, 6.31], [3.126, 0.361, 6.459], [6.846, 13.904, 0.373], [6.515, 13.488, 5.202], [3.156, 7.656, 7.387], [8.764, 6.123, 6.596], [14.421, 4.139, 11.272], [3.015, 10.438, 10.836], [0.694, 1.034, 10.454], [2.988, 11.341, 6.702], [8.067, 4.372, 4.522], [1.635, 13.444, 10.293], [12.767, 10.484, 4.303], [11.878, 1.504, 13.179], [11.292, 5.595, 12.637], [2.726, 4.567, 1.646], [6.088, 10.562, 3.63], [0.019, 13.31, 6.313], [8.206, 11.431, 9.954], [14.43, 9.9, 8.688], [3.991, 4.661, 11.063], [5.605, 13.189, 9.477], [5.77, 10.047, 6.684], [8.514, 10.634, 7.262], [14.611, 6.273, 8.467], [4.87, 7.436, 4.042], [11.159, 9.664, 0.574], [2.664, 13.044, 0.5], [7.387, 2.494, 1.703], [9.063, 1.716, 5.772], [8.01, 7.766, 13.589], [5.202, 5.901, 0.347], [4.492, 1.785, 9.752], [12.333, 3.615, 6.125], [5.327, 4.285, 7.142], [6.825, 5.259, 10.642]]}}, "run_times": ["melt and quench on a learned NEP in LAMMPS, and an anneal on PET-MAD-S 1.6, 6 runs (97 to 104 atoms): 802 to 1,197 s each on 4 vCPUs (AMD EPYC).", "r²SCAN+rVV10 relaxation in VASP, 6 runs (97 to 104 atoms): 901 to 1,708 s each on 16 vCPUs (AMD EPYC, Intel Xeon).", "r²SCAN response to a field in VASP, with no result, 3 runs: 87 to 206 s each on 16 vCPUs (AMD EPYC, Intel Xeon).", "r²SCAN+rVV10 elastic constants in VASP, 6 runs (97 to 104 atoms): 1,240 to 1,980 s each on 16 vCPUs (AMD EPYC).", "HSE06 levels in VASP, 4 runs (97 to 104 atoms): 180 to 746 s each on 16 vCPUs (AMD EPYC, Intel Xeon).", "r²SCAN optical spectrum in VASP, 4 runs (97 to 104 atoms): 579 to 1,178 s each on 16 vCPUs (AMD EPYC, Intel Xeon).", "r²SCAN response to a field in VASP (97 atoms): 5,492 s on 16 vCPUs (Intel Xeon)."]}